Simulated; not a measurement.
{"formula": "Cu3SbSe4", "space_group": "I-42m", "property": "thermal expansion", "method": {"name": "the quasi-harmonic approximation to first order (Grüneisen's relation), by finite displacements in r²SCAN", "program": "The DFT code for the forces and stresses, with our own scripts for the phonons and their sums", "known_error": "In our test of r²SCAN on 24 metals, mostly elements, the mean coefficient near 300 K was typically 10% from the measured one, and nine in ten were within 27%, while along an axis r²SCAN and PBEsol differed by up to 7 × 10⁻⁶/K in seven metals, and by 17 in a layered one."}, "notes": ["The phonons are frozen waves at 6 special wavevectors, in supercells of up to 32 atoms, with the crystal pulled and pushed by up to 0.8%.", "The modes and the stiffness are kept as at 0 K, so above 300 K a real crystal's coefficient usually rises further than these do.", "The full quasi-harmonic approximation, which lets the crystal soften as it swells, is no surer than the first order. Here the full approximation takes each frequency as a straight line in the strain. In our test on seven cubic crystals, a fifth to a third of its rise over the first-order value came from that simplification.", "The listed modes are at the volume of 0 K, and their Grüneisen parameters are for pressure from all sides. A single mode's is less sure than a group's, above all at a low frequency.", "In a metal the axes are much less sure than their mean.", "Left out are defects, melting and other changes of phase, and any anharmonicity beyond the modes' shift with strain.", "A mean coefficient is over the directions, and at one temperature unless a range is named. The bulk moduli are Reuss's bound. Those at 0 and 300 K are the static lattice's at those temperatures' volumes, so they have only the softening that comes from swelling. The modes are grouped by frequency, and their Grüneisen parameters are weighted by heat capacity. Those, the thermal pressures and any compliances are at the volume of 0 K with zero-point motion, and the mean coefficient is the thermal pressure over three times the modulus there.", "Wavevectors q are in the reciprocal axes of the conventional cell.", "The values leave out spin–orbit coupling.", "The remaining notes are on the crystal's structure and ground state.", "r²SCAN puts Cu's and Ag's filled d levels too high, so such a compound's gap is typically 0.6 to 1.1 eV too narrow, and can close."], "caution": "The crystal's structure or ground state is in some doubt; see the notes after the results.", "values": {"mean_linear_expansion_at_300_K_1e-6_per_K": 11.0, "expansion_by_axis_at_300_K_1e-6_per_K": {"a": 11.0, "b": 11.0, "c": 11.0}, "thermal_pressure_by_axis_at_300_K_MPa_per_K": {"a": 2.1, "b": 2.1, "c": 2.1}, "compliances_at_0_K_per_TPa": {"S11 + S12": 14.9, "S13": -9.75, "S33": 24.9}, "mean_linear_expansion_by_temperature_1e-6_per_K": {"100 K": 6.5, "200 K": 10.0, "300 K": 11.0, "400 K": 11.4, "500 K": 11.6, "700 K": 11.9, "1000 K": 12.3, "1300 K": 12.6}, "mean_linear_expansion_from_300_to_1000_K_1e-6_per_K": 11.8, "fully_quasi_harmonic_expansion_at_300_K_1e-6_per_K": 11.8, "electrons_part_of_expansion_1e-6_per_K": 0.3, "mean_gruneisen_parameter_at_300_K": 1.19, "mean_frequency_by_third_of_the_modes_cm-1": {"lowest": 59, "middle": 147, "highest": 192}, "gruneisen_parameter_by_third_of_the_modes": {"lowest": -0.6, "middle": 2.0, "highest": 2.2}, "part_of_mean_expansion_by_third_of_the_modes_1e-6_per_K": {"lowest": -1.8, "middle": 6.0, "highest": 6.4}, "thermal_pressure_at_300_K_MPa_per_K": 2.1, "zero_point_swelling_percent_of_volume": 0.47, "volume_at_300_K_Å3_per_atom": 22.88, "density_at_300_K_g_per_cm3": 5.7, "static_bulk_modulus_GPa": 65, "bulk_modulus_at_0_K_GPa": 64, "bulk_modulus_at_300_K_GPa": 62, "heat_capacity_at_constant_pressure_at_300_K_J_per_K_mol_atoms": 24.5, "specific_heat_at_300_K_J_per_g_K": 0.311, "electrons_part_of_heat_capacity_J_per_K_mol_atoms": 0.2, "calculated_wavevectors": [{"at": "q = (0, 0, 1/2)", "percent_of_zone": 12.5, "modes_as_cm-1_and_gruneisen_parameter": [[30, -0.1], [30, -0.1], [54, 1.6], [57, -1.5], [57, -1.5], [67, -0.8], [69, -0.9], [72, -0.8], [72, -0.8], [134, 2.0], [143, 2.4], [143, 2.4], [153, 1.9], [175, 2.23], [177, 1.76], [179, 2.63], [179, 2.63], [184, 2.33], [188, 2.53], [188, 2.53], [196, 1.68], [196, 1.68], [196, 2.31], [204, 1.46]]}, {"at": "q = (1/4, 0, 1/4)", "percent_of_zone": 12.5, "modes_as_cm-1_and_gruneisen_parameter": [[29, -0.2], [35, 0.1], [59, -0.4], [64, 0.4], [66, -0.4], [68, -0.8], [72, -0.5], [74, -0.4], [82, -0.2], [134, 2.0], [139, 2.1], [142, 2.1], [147, 2.0], [174, 1.96], [177, 2.0], [179, 2.58], [181, 2.64], [182, 2.6], [188, 2.28], [190, 2.62], [192, 1.98], [194, 1.88], [200, 1.65], [202, 1.9]]}, {"at": "q = (1/4, 0, 3/4)", "percent_of_zone": 12.5, "modes_as_cm-1_and_gruneisen_parameter": [[40, -0.5], [49, -0.2], [57, -0.8], [60, -0.9], [62, -1.0], [66, -0.9], [69, -0.5], [76, -0.4], [93, 1.5], [123, 1.7], [135, 2.0], [143, 2.4], [151, 1.9], [173, 2.62], [177, 2.2], [179, 2.24], [181, 2.46], [183, 2.57], [186, 2.58], [189, 2.39], [194, 2.38], [197, 1.7], [205, 1.58], [206, 1.57]]}, {"at": "q = (1/2, 0, 0)", "percent_of_zone": 25.0, "modes_as_cm-1_and_gruneisen_parameter": [[50, -0.8], [51, -0.5], [53, -0.9], [53, -0.7], [70, -0.1], [75, -0.3], [77, -0.3], [80, 0.0], [103, 1.7], [120, 1.8], [130, 1.5], [141, 2.4], [144, 2.2], [172, 2.0], [179, 2.36], [179, 2.46], [180, 2.48], [183, 2.72], [188, 2.44], [189, 2.46], [193, 1.76], [195, 2.31], [202, 1.69], [208, 1.7]]}, {"at": "q = (1/2, 1/4, 1/4)", "percent_of_zone": 25.0, "modes_as_cm-1_and_gruneisen_parameter": [[48, -1.0], [50, -0.8], [54, -0.7], [55, -0.9], [59, -0.3], [64, -0.6], [68, -0.3], [77, -0.1], [110, 1.5], [121, 1.6], [130, 1.8], [141, 1.9], [151, 2.1], [174, 2.22], [178, 2.46], [180, 2.42], [181, 2.39], [184, 2.59], [186, 2.38], [187, 2.45], [190, 2.29], [196, 1.87], [202, 1.8], [206, 1.65]]}, {"at": "q = (1/2, 1/2, 1/2)", "percent_of_zone": 12.5, "modes_as_cm-1_and_gruneisen_parameter": [[47, -1.8], [50, -1.0], [50, -1.0], [51, -1.5], [59, -0.7], [59, -0.7], [60, -0.6], [63, 0.1], [121, 1.9], [122, 1.4], [122, 1.4], [145, 2.3], [155, 1.9], [177, 2.42], [177, 2.42], [181, 2.22], [183, 2.27], [183, 2.27], [184, 2.67], [184, 2.63], [192, 2.44], [199, 1.74], [199, 1.74], [201, 1.67]]}]}, "measured": ["Measured: density 6 g/cm³ (298 K, pycnometric).", "Measured: heat capacity 25.1 J/(K·mol of atoms) (298 K).", "Measured: heat capacity 201 J/(mol K) (298 K).", "Measured: linear thermal expansion coefficient 12.4 10⁻⁶/K (300 K).", "Measured: volume 22.59 Å³/atom (diffraction)."], "structure": {"cell": {"a": 5.665, "c": 11.284}, "sites": [["Cu", "2a", 0, 0, 0], ["Cu", "4d", 0, 0.5, 0.25], ["Sb", "2b", 0, 0, 0.5], ["Se", "8i", 0.2343, 0.2343, 0.1336]], "relaxed_in": "r²SCAN", "starting_structure": "a measured one from the Crystallography Open Database"}, "ground_state": {"method": "r²SCAN", "program": "dft", "energy_above_hull_meV_per_atom": 0, "magnetic_order": "none"}, "notes_on_the_results": {"notes": ["As a check, a set that samples the zone more coarsely (2 special wavevectors, in supercells of up to 32 atoms) gives a mean coefficient of 10.8 × 10⁻⁶/K and a mean Grüneisen parameter of 1.17, both at 300 K. Along an axis the two sets' coefficients differ by up to 0.5 × 10⁻⁶/K. Both sets were chosen by the learned potentials PET-OMAD and PET-MAD, which give 6.0 and 7.9 × 10⁻⁶/K for the mean coefficient at 300 K, on structures that the potentials relaxed and DFT didn't.", "In the coarser set of wavevectors, the Grüneisen parameters of the groups of modes differ by up to 0.04, and their mean frequencies by up to 1%.", "Modes with a negative Grüneisen parameter cancel 15% of what the rest adds to the mean coefficient. In the coarser set that share is 16%.", "In DFT the crystal has no imaginary mode at the wavevectors that were calculated for these numbers, near the volume that zero-point motion gives it. The electrons are smeared by 0.25 eV, which can hide an instability that comes from states near the Fermi level. The crystal is stable throughout the zone in the learned potentials PET-OMAD, PET-MAD and PET-OMat, on structures that the potentials relaxed and DFT didn't.", "A separate calculation of its harmonic spectrum, by frozen waves, found no imaginary mode at its own wavevectors.", "The remaining notes are on the crystal's structure and ground state.", "Learned potentials relaxed some other structures of this formula and put them higher, and DFT didn't calculate them, so one may still be lower."]}, "run_times": {"this_property": ["The learned potential PET-OMAD, relaxation, and quasi-harmonic phonons in supercells (8-atom unit cell): 2.0 min on 4 vCPUs (AMD EPYC).", "The learned potential PET-MAD, relaxation, and quasi-harmonic phonons in supercells (8-atom unit cell): 3.0 min on 4 vCPUs (AMD EPYC).", "The learned potential PET-OMat, relaxation, and quasi-harmonic phonons in supercells (8-atom unit cell): 2.0 min on 4 vCPUs (AMD EPYC).", "r²SCAN single point, 14 runs (8 atoms, 600 k-points): 33 to 41 s each on 4 vCPUs (AMD EPYC), summing to 8.7 min.", "r²SCAN single point, 336 runs (32 atoms): from 32 s (36 k-points) to 89 s (50 k-points) on 16 vCPUs, summing to 4.5 h.", "Together these used 73 vCPU-hours."]}}